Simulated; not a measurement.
{"formula": "RhPt2Zn8", "space_group": "Immm", "property": "orbital make-up of the electronic states", "method": {"name": "r²SCAN, with Löwdin's projections of the states", "program": "our DFT code", "known_error": "In our tests on 61 crystals, our DFT code and VASP agreed within 0.05 eV on a centre and 1 point on a share nine times in ten, but another choice of orbitals often changes a share by 10 to 60% of itself, and typically moves a centre by 0.1 eV, or by 0.3 for an early metal's d and 0.7 for a metal's p."}, "notes": ["Our DFT code projects the states on free atoms' orbitals, made orthogonal by Löwdin's method, and our own script averages over energy, so counts and shares are approximate.", "A shell's centre is the mean energy of the middle 80% of its filled states, over all its element's atoms, and its marks are the means around their 10% and 90% points. Its count includes its share of the bonds, so a formally empty shell has one too.", "In our tests against measurement (in arXiv:1505.05245 and arXiv:2007.11150), r²SCAN put the d states of Zn and Cd 1.6 to 3.2 eV too high.", "Energies are from the Fermi level, and states are counted down to −12 eV, or −17 for Zn 3d. A shell may have gaps between its marks, so its centre is a mean and needn't be a level. Weight in a distant band can pull a mark far out, and the centre too.", "Densities of states are of both spins, and are converged to about 5%, except beside narrow peaks and in dips. Those at the Fermi level are averaged over about 0.1 eV, so beside a steep edge they take in its tail.", "These states are calculated without spin–orbit coupling, which would split Pt 5d."], "caution": "Some of these results are doubtful; see the notes after them.", "values": {"filled_shells": {"Rh 4d": {"electrons_per_atom": 8.8, "centre_eV": -2.52, "lower_mark_eV": -5.1, "upper_mark_eV": -1.2}, "Pt 5d": {"electrons_per_atom": 9.4, "centre_eV": -3.67, "lower_mark_eV": -6.3, "upper_mark_eV": -2.2}, "Zn 3d": {"electrons_per_atom": 10.0, "centre_eV": -7.58, "lower_mark_eV": -8.2, "upper_mark_eV": -6.9}}, "states_at_the_fermi_level_per_eV_per_atom": 0.32, "mean_states_per_eV_per_atom_in_ranges_from_the_fermi_level": {"−1.5 to 0 eV": 0.32, "−0.3 to 0 eV": 0.31, "0 to 0.3 eV": 0.29, "0 to 1.5 eV": 0.25}, "shares_at_the_fermi_level_percent": {"Rh 4d": 15, "Pt 5d": 11, "Zn 3d": 2, "the rest": 72}, "states_at_the_fermi_level_per_eV_per_atom_of_its_element": {"Rh 4d": 0.52, "Pt 5d": 0.2, "Zn 3d": 0.007}}, "structure": {"cell": {"a": 4.131, "b": 6.857, "c": 11.157}, "sites": [["Rh", "2a", 0, 0, 0], ["Pt", "4i", 0, 0, 0.2937], ["Zn", "4h", 0, 0.1954, 0.5], ["Zn", "4j", 0.5, 0, 0.1455], ["Zn", "8l", 0, 0.2926, 0.1444]], "relaxed_in": "r²SCAN", "starting_structure": "a calculated one from the Alexandria database"}, "ground_state": {"method": "r²SCAN", "program": "our DFT code", "energy_above_hull_meV_per_atom": 18, "magnetic_order": "none"}, "notes_on_the_results": {"notes": ["Within 1.5 eV of the Fermi level the density of states, per eV and atom and averaged over about 0.1 eV, is highest (0.39) at −1.45 eV. Within 1.5 eV of the Fermi level it is lowest (0.22) at +0.80 eV.", "The rest of the states lies in shells that aren't named, such as most elements' outer s, or in no orbital, as between the atoms. At the Fermi level it is so large that the named shells are a poor description. Most metals' empty p shells aren't projected on, so their neighbours' counts and shares take in part of that weight."]}, "run_times": {"this_property": ["Our DFT code, r²SCAN single point with density of states (11 atoms, 9×9×9 k-mesh, 17×17×17 k-mesh for the density of states): 51 s on 16 vCPUs (AMD EPYC)."]}}